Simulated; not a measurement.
{"formula": "LaAlO3", "space_group": "Cmcm", "property": "point defect", "of": {"defect": "interstitial H"}, "method": {"name": "DD-RSH-CAM supercell at one k-point, with the atoms held where r²SCAN left them after a search in PBEsol, and corrected for its size", "program": "VASP 6.6.1, with our DFT code for the band gap and the permittivities, and pydefect 0.10.1 for the correction", "known_error": "Hydrogen's levels were 0.13 eV from measured ones on average in eight semiconductors, though in wide gaps it came out deep where a shallow state is also seen."}, "notes": ["Charges from +1 to −1 were calculated, in a supercell of 90 atoms whose images lie 10.2 Å apart. There, at one mean-value k-point, away from Γ, VASP relaxed eleven defect structures with PBEsol, and then, with r²SCAN, the best at each charge that the defect held. A relaxation stops, often at its first step in the second functional, once it is predicted to gain under 4 meV more in the first or 8 meV in the second, and that gain is counted. One that runs out of steps may have up to 50 meV left. The size correction (after Kumagai and Oba) uses a static permittivity of 10.8 to 15.0 by axis.", "Only its likeliest places were calculated, so a lower one may have been missed. Only the nearest neighbours are listed, so longer bonds may be left out.", "In our tests on nine oxides of Zn, Cd or main-group metals, DD-RSH-CAM's gap was always wider than the measured one, by 0.7 eV on average. So this gap may be too wide, and levels may lie nearer one edge or both than is given.", "The remaining notes are on the crystal's structure and ground state.", "The gap in r²SCAN is typically 20 to 30% too narrow, by our tests."], "caution": "Some of these results are doubtful; see the notes after them.", "structure": {"cell": {"a": 12.304, "b": 7.095, "c": 10.177}, "sites": [["La", "4a", 0, 0, 0], ["La", "8e", 0.3292, 0, 0], ["Al", "4c", 0, 0.406, 0.25], ["Al", "8g", 0.1289, 0.7944, 0.25], ["O", "4c", 0, 0.9042, 0.25], ["O", "8f", 0, 0.3118, 0.0911], ["O", "8g", 0.1191, 0.5458, 0.25], ["O", "16h", 0.1773, 0.1565, 0.5936]], "relaxed_in": "r²SCAN", "starting_structure": "a calculated one from the Alexandria database"}, "values": {"host_band_gap_eV": 7.79, "stable_charges": [1, -1], "transition_levels": [{"charges": "+1/-1", "above_valence_band_eV": 5.46, "below_conduction_band_eV": 2.33}]}, "ground_state": {"method": "r²SCAN", "program": "our DFT code", "energy_above_hull_meV_per_atom": 50, "magnetic_order": "none"}, "notes_on_the_results": {"notes": ["VASP then ran DD-RSH-CAM on three of the defect's structures and on the perfect cell, with the atoms held. Those are the states that were stable in r²SCAN or might become so, and the hybrid hasn't tested any other charge. The valence-band top is the perfect cell's highest level, moved by r²SCAN's step from its k-point to the true top, and the gap of 7.8 eV is DD-RSH-CAM's by our DFT code. DD-RSH-CAM's share of exact exchange falls from 100% at short range to 30% at long range, which is the inverse of the crystal's electronic permittivity, and is half way between at 0.4 Å.", "As the Fermi level rises through the gap, the defect's charge goes from +1 to −1. (+1/−1) lies 5.46 eV above the valence-band top and 2.33 eV below the conduction-band bottom. It takes more than one electron at once (negative U), and there the charge 0 lies 1.21 eV higher.", "Counting from the valence-band top, the study from r²SCAN's energies, in HSE06's gap of 6.1 eV, has (+1/−1) at 3.96 eV. That puts (+1/−1) 2.12 eV below HSE06's conduction-band bottom.", "At a charge of +1, it has 1 O at 1.03 Å, and one O atom has moved 0.7 Å towards it. At a charge of −1, it has 1 Al at 1.80 Å.", "Much of the conduction-band bottom lies on La, whose 4f levels r²SCAN misplaces, so the defect's levels are less sure than usual.", "The remaining notes are on the crystal's structure and ground state.", "The crystal lies 50 meV per atom above another structure of this formula, a measured one (COD 1521190) in space group R-3c."]}, "run_times": {"this_property": ["Our DFT code, r²SCAN DFPT permittivity and Born charges with their ground state (30 atoms, 24 k-points, further k-points of its own for the field's response): 21 s on 16 vCPUs (AMD EPYC).", "Our DFT code, RPA@r²SCAN dielectric matrix at one q-point with its ground state (30 atoms, 3 k-points, 1,853 empty bands, 150 eV screening cutoff): 52 s on 16 vCPUs (AMD EPYC).", "Our DFT code, DD-RSH-CAM single point (30 atoms, 18 k-points): 87 s on 16 vCPUs (AMD EPYC).", "Our DFT code, DD-RSH-CAM's screened stand-in single point with band energies (30 atoms, 18 k-points, bands at 1 k-point): 93 s on 16 vCPUs (AMD EPYC).", "Our DFT code, r²SCAN single point (30 atoms, 24 k-points): 14 s on 4 vCPUs (AMD EPYC).", "Our DFT code, HSE06 single point with band energies (30 atoms, 18 k-points, bands at 1 k-point): 3.4 min on 16 vCPUs (AMD EPYC).", "Our DFT code, r²SCAN single point with band energies (30 atoms, 48 k-points, bands at 4 k-points): 19 s on 4 vCPUs (AMD EPYC).", "Our DFT code, r²SCAN DFPT Γ-point phonons, permittivity and Born charges with their ground state (30 atoms, 24 k-points, further k-points of its own for the field's response): 66 s on 16 vCPUs (AMD EPYC).", "pydefect, finite-size charge corrections, 13 runs: 2 to 3 s each on 4 vCPUs, summing to 29 s.", "Its runs, timed or not, include those on the perfect crystal, and the semilocal search for the defect's structures."]}}